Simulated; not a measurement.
{"title": "The residual resistivity of Al3Y (D019) with vacancies on sites of Al, 6.2 for each 100 of all its sites, which is 8% of its Al sites", "composition, at.%": {"Y": 26.7, "Al": 73.3}, "the perfect crystal": "Al3Y (D019), P6_3/mmc (194)", "series": ["The residual resistivity of Al3Y (D019) with vacancies on sites of Al", "The residual resistivity of Al3Y (D019) with defects, about 6 for each 100 of all the crystal's sites", "The residual resistivity of aluminides with vacancies on sites of Al, about 6 for each 100 of all the crystal's sites"], "method": "The Kubo–Greenwood formula, summed by our own script on the levels and velocities of plane-wave PAW DFT in VASP 6.6.1, in r²SCAN, PBEsol and LDA, all on structures that PBEsol relaxed at 400 eV on 2×2×2 k-points. Each method has one self-consistent run on each cell, on 8 other inequivalent k-points, at 400 eV, with a Gaussian smearing of 0.1 eV and the PBE PAW datasets Al and Y_sv. The runs have no spin, and no moments were tried. A periodic cell conducts perfectly by itself, so each one's conductivity, as a mean over directions, was summed with an added scattering rate η of 0.1 to 0.5 eV (a Lorentzian's half width), and fitted to 1/(ρ + aη) + cη. The result is the cells' mean ρ, and the extrapolation is our own. The atoms are at rest, so it leaves out phonons, as well as grain boundaries, surfaces, spin–orbit coupling and localisation beyond the cell.", "structures found by": "Three supercells of different shapes each had 48 Y and 144 Al sites. In each, 12 random Al atoms were taken out. Each cell was shaken and relaxed on the learned potential PET-MAD, and PBEsol then relaxed its atoms and its cell. The disorder is frozen in, and wasn't annealed. We didn't calculate whether the crystal would hold so much, or would hold it in this form, so a real film may instead have other defects, clusters or a second phase.", "our tests": "We compared about 680 of our results with about 3 defects for each 100 sites, in PBEsol, with the dilute limit by another method and program, which they needn't match exactly. In hosts with ample carriers, about 530 defects with no spin gave a median of 0.99 times that limit, with four fifths between 0.78 and 1.22 times, and all between 0.3 and 2.5. Another 70 weak scatterers, whose limit is under 5 µΩ·cm, gave 0.8 to 2.3 times, and 34 that were run with spin 0.2 to 1.9. In semimetals and other hosts with few carriers, 46 gave 0.1 to 3.3 times. That leaves out the cases that we call unresolved and ten whose guests lay in another place, and no larger amount was compared. The functionals share these errors, so their spread is no bound on them.", "lab check": "This method narrowly passed its lab check on crystals. r²SCAN (or PBEsol, for three with moments) was off by a factor of 1.32 on average, where our limit for passing is 1.35, against the measured residual resistivities of 21 crystals with 2 to 26% of vacancies or solutes. It gave 0.6 to 1.3 times the measured value, but 3.5 times for one nitride whose perfect crystal is unstable. It put in the right order all ten pairs that differ only in amount, and whose measured values differ by over 20%. None had interstitials or exchanged atoms, and none was of NiAl, TiN, Ru, Mo, Rh or Ir.", "results": {"r²SCAN": {"the residual resistivity, in µΩ·cm": 89.1, "the same from each cell alone, µΩ·cm": [95.1, 98.2, 74.1], "the same from η of 0.2 to 0.6 eV, µΩ·cm": 92.8, "the same for the perfect crystal, which should give zero, µΩ·cm": 3.1, "states at the Fermi level, per eV and atom": 0.39, "the perfect crystal's states there": 0.37}, "PBEsol": {"the residual resistivity, in µΩ·cm": 89.3, "the same from each cell alone, µΩ·cm": [95.6, 97.5, 74.7], "the same from η of 0.2 to 0.6 eV, µΩ·cm": 93.0, "the same for the perfect crystal, which should give zero, µΩ·cm": 3.7, "states at the Fermi level, per eV and atom": 0.43, "the perfect crystal's states there": 0.41}, "LDA": {"the residual resistivity, in µΩ·cm": 89.6, "the same from each cell alone, µΩ·cm": [95.9, 98.0, 74.8], "the same from η of 0.2 to 0.6 eV, µΩ·cm": 93.3, "the same for the perfect crystal, which should give zero, µΩ·cm": 3.7, "states at the Fermi level, per eV and atom": 0.43, "the perfect crystal's states there": 0.41}}, "the methods' range, as % of their mean": 1, "the resistivity over the number of defects for each 100 of all the sites, µΩ·cm": {"r²SCAN": 14, "PBEsol": 14, "LDA": 14}, "each element's rough share of the states at the Fermi level within the atoms' spheres, in r²SCAN, %": {"Y": 64, "Al": 36}, "the relaxed cells, in PBEsol": {"density, g/cm³": 3.58, "the perfect crystal's density, g/cm³": 3.68, "swelling over the perfect crystal with as many sites, % by volume (unsure by 0.5 points or more)": -1.3, "the largest principal strain of any cell against the perfect crystal, at equal volumes, % (unsure by up to 2 points)": 1.0, "rms move of the atoms from their sites, Å": 0.08, "shortest and typical distance from an atom of the first element to the nearest of the second, Å": {"Y–Y": [4.04, 4.18], "Y–Al": [2.96, 3.01], "Al–Al": [2.67, 2.74]}}, "the first cell": {"vectors, Å": [[6.165, 10.704, 9.232], [6.168, -10.67, 9.19], [12.302, -0.02, -9.19]], "atoms, Å": [["Al", 15.37, -3.73, -1.14], ["Al", 17.09, -0.83, -1.09], ["Al", 13.73, -0.81, -1.12], ["Al", 6.19, -1.58, 5.77], ["Al", 7.84, -4.52, 5.76], ["Al", 12.28, 1.54, -5.76], ["Al", 20.16, -6.13, 3.47], ["Al", 9.26, -6.95, 10.34], ["Al", 1.35, 0.78, 1.17], ["Al", 4.84, 0.74, 1.15], ["Al", 9.23, -3.69, 3.44], ["Al", 10.94, -0.82, 3.45], ["Al", 7.55, -0.79, 3.42], ["Al", 12.33, -1.63, 1.16], ["Al", 10.65, -4.51, 1.13], ["Al", 13.92, -4.52, 1.06], ["Al", 9.25, -3.75, 8.07], ["Al", 10.99, -0.81, 8.09], ["Al", 7.53, -0.81, 8.11], ["Al", 12.34, -1.58, 5.77], ["Al", 10.61, -4.54, 5.76], ["Al", 14.08, -4.47, 5.78], ["Al", 9.21, -3.71, 12.69], ["Al", 10.92, -0.8, 12.68], ["Al", 19.82, -0.8, 3.53], ["Al", 12.33, -1.57, 10.36], ["Al", 10.64, -4.56, 10.36], ["Al", 14.08, -4.49, 10.35], ["Al", 6.2, 1.62, -1.15], ["Al", 14.04, -6.14, 8.02], ["Al", 10.68, -6.17, 8.03], ["Al", 15.46, -6.9, 5.77], ["Al", 7.49, 0.78, -3.44], ["Al", 10.9, 0.74, -3.47], ["Al", 6.19, 1.6, 3.46], ["Al", 7.88, 4.57, 3.47], ["Al", 4.43, 4.54, 3.48], ["Al", 9.28, 3.74, 1.15], ["Al", 7.59, 0.83, 1.15], ["Al", 10.95, 0.77, 1.15], ["Al", 6.18, 1.58, 8.07], ["Al", 7.88, 4.55, 8.08], ["Al", 16.74, 4.54, -1.13], ["Al", 9.26, 3.78, 5.76], ["Al", 7.55, 0.78, 5.76], ["Al", 10.94, 0.8, 5.78], ["Al", 18.47, 1.57, 3.49], ["Al", 20.15, 4.53, 3.49], ["Al", 16.76, 4.6, 3.48], ["Al", 9.24, 3.73, 10.41], ["Al", 7.54, 0.75, 10.4], ["Al", 10.9, 0.82, 10.4], ["Al", 15.35, 6.87, -1.1], ["Al", 23.28, -0.78, 8.08], ["Al", 12.33, -1.59, 14.96], ["Al", 4.41, 6.16, 5.79], ["Al", 7.9, 6.15, 5.76], ["Al", 17.08, -0.81, 3.49], ["Al", 13.7, -0.79, 3.48], ["Al", 16.64, -4.62, 1.13], ["Al", 7.91, -4.57, 10.35], ["Al", 15.44, -3.78, 8.07], ["Al", 17.23, -0.78, 8.04], ["Al", 18.42, -1.8, 5.77], ["Al", 16.87, -4.5, 5.82], ["Al", 20.06, -4.52, 5.78], ["Al", 12.34, 1.6, -1.13], ["Al", 13.96, 4.5, -1.12], ["Al", 10.66, 4.55, -1.1], ["Al", 15.35, 3.73, -3.43], ["Al", 13.69, 0.72, -3.43], ["Al", 4.81, 0.78, 5.76], ["Al", 12.33, 1.55, 3.48], ["Al", 14.01, 4.61, 3.43], ["Al", 10.63, 4.59, 3.43], ["Al", 15.33, 3.77, 1.16], ["Al", 13.73, 0.76, 1.18], ["Al", 17.05, 0.74, 1.2], ["Al", 12.36, 1.6, 8.08], ["Al", 14.02, 4.56, 8.08], ["Al", 10.64, 4.55, 8.08], ["Al", 15.39, 3.81, 5.76], ["Al", 13.7, 0.8, 5.8], ["Al", 17.18, 0.79, 5.78], ["Al", 12.31, 1.6, 12.67], ["Al", 7.84, -6.1, 3.47], ["Al", 10.62, 4.57, 12.71], ["Al", 15.41, 3.79, 10.38], ["Al", 13.68, 0.81, 10.36], ["Al", 17.08, 0.88, 10.37], ["Al", 6.17, -9.08, 8.06], ["Al", 7.87, -6.15, 8.05], ["Al", 16.74, -6.15, -1.17], ["Al", 9.26, -6.92, 5.75], ["Al", 13.7, 0.81, 14.97], ["Al", 10.92, -9.87, 5.73], ["Al", 9.26, 6.98, 3.43], ["Al", 17.07, -0.79, 12.65], ["Al", 13.71, -0.79, 12.65], ["Al", 18.46, -1.45, 10.38], ["Al", 9.25, 6.93, 8.09], ["Al", 4.81, -0.79, -1.16], ["Al", 7.54, 9.9, 8.09], ["Al", 12.29, 9.08, 5.77], ["Al", 10.66, 6.17, 5.77], ["Al", 13.95, 6.19, 5.77], ["Al", 3.09, -3.74, 3.45], ["Al", 4.82, -0.79, 3.45], ["Al", 13.63, -0.82, -5.73], ["Al", 10.59, 6.13, 10.39], ["Al", 7.87, -4.54, 1.16], ["Al", 18.48, 1.73, 8.1], ["Al", 13.95, -6.17, -1.15], ["Al", 16.82, 4.56, 8.08], ["Al", 21.59, 3.79, 5.79], ["Al", 10.98, 0.8, 14.98], ["Al", 12.31, -9.12, 3.45], ["Al", 14.49, -5.84, 3.39], ["Al", 10.59, -6.09, 3.46], ["Al", 15.37, -7.0, 1.06], ["Al", 19.84, 0.87, 10.35], ["Al", 17.03, -9.87, 1.15], ["Al", 15.38, 7.01, 3.48], ["Al", 10.86, -0.84, -5.75], ["Al", 13.69, 9.9, 3.48], ["Al", 18.42, 9.06, 1.19], ["Al", 16.76, 6.21, 1.21], ["Al", 7.83, 6.15, 10.4], ["Al", 9.22, -3.77, -1.15], ["Al", 11.0, -0.77, -1.16], ["Al", 16.72, 6.18, 5.77], ["Al", 14.11, -4.55, -3.44], ["Y", 15.41, -1.77, -3.46], ["Y", 6.15, -3.56, 8.08], ["Y", 18.44, -7.12, 1.19], ["Y", 3.09, 1.75, 3.46], ["Y", 9.23, -1.76, 1.09], ["Y", 12.34, -3.57, 3.48], ["Y", 9.27, -1.77, 5.79], ["Y", 12.32, -3.56, 8.07], ["Y", 9.25, -1.79, 10.38], ["Y", 12.31, -3.55, 12.67], ["Y", 12.39, -7.07, 5.65], ["Y", 9.26, 1.78, -1.15], ["Y", 6.2, 3.58, 1.18], ["Y", 9.27, 1.8, 3.47], ["Y", 6.16, 3.58, 5.77], ["Y", 9.26, 1.77, 8.07], ["Y", 18.42, 3.53, 1.17], ["Y", 9.22, 1.79, 12.75], ["Y", 21.51, -1.78, 5.85], ["Y", 6.17, 7.12, 8.06], ["Y", 15.39, -1.84, 1.25], ["Y", 18.42, -3.55, 3.32], ["Y", 15.39, -1.74, 5.82], ["Y", 18.51, -3.6, 8.3], ["Y", 12.28, 3.49, -3.49], ["Y", 15.41, 1.77, -1.14], ["Y", 12.31, 3.48, 1.19], ["Y", 15.4, 1.82, 3.5], ["Y", 12.33, 3.56, 5.76], ["Y", 15.41, 1.82, 8.06], ["Y", 12.33, 3.57, 10.39], ["Y", 15.37, 1.83, 12.68], ["Y", 6.18, -7.14, 5.75], ["Y", 9.25, -8.92, 8.05], ["Y", 15.38, -1.71, 10.28], ["Y", 12.31, 7.14, 3.36], ["Y", 9.23, 8.91, 5.79], ["Y", 12.31, 7.17, 8.15], ["Y", 3.08, -1.78, 1.14], ["Y", 6.14, -3.54, 3.44], ["Y", 18.48, 3.6, 5.75], ["Y", 21.52, 1.76, 7.99], ["Y", 12.32, -7.09, 1.26], ["Y", 15.36, -8.86, 3.46], ["Y", 15.32, 8.94, 1.09], ["Y", 18.48, 7.15, 3.55], ["Y", 9.16, -1.76, -3.37], ["Y", 12.3, -3.51, -1.26]]}, "run_times": ["relaxations with the learned potential PET-MAD, and not DFT, 4 runs (180 to 192 atoms): 22 to 39 s each on 4 vCPUs (AMD EPYC, Intel Xeon).", "PBEsol relaxation, in VASP, 4 runs (180 to 192 atoms): 1,065 to 2,744 s each on 32 vCPUs (AMD EPYC, Intel Xeon).", "r²SCAN single point with optical matrix elements, in VASP, 6 runs (180 to 192 atoms): 1,001 to 2,668 s each on 32 vCPUs (AMD EPYC).", "PBEsol single point with optical matrix elements, in VASP, 6 runs (180 to 192 atoms): 831 to 1,947 s each on 32 vCPUs (AMD EPYC).", "LDA single point with optical matrix elements, in VASP, 6 runs (180 to 192 atoms): 923 to 1,427 s each on 32 vCPUs (AMD EPYC, Intel Xeon)."]}